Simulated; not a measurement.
{"step": "Al(C2H5)3* + IrCl(CO)3* → Al(C2H5)3Cl* + Ir(CO)3*", "face": "IrAl(110)", "about": "Part of a network of reactions for the thermal atomic layer deposition of IrAl on itself. The slab was cut from the crystal at rev-vdW-DF2's lattice (a = 3.006 Å), and is 6.5 Å thick, with its lowest 50% of atoms held and Al and Ir outermost. In rev-vdW-DF2 it had the lowest surface energy, by only 1 to 3%, of 8 endings of 5 low-index faces that aren't polar, each in its smallest cell, at chemical potentials midway between those of the film's equilibria with its two neighbouring solids. In rev-vdW-DF2's tests of this slab with Cl, CO and an adatom, a finer k-mesh than the energies' moved an energy of adsorption by up to 0.04 eV (2.2%), a wider cell (where the site was the same) by 0.02 eV (1.0%), and more held layers by 0.08 eV (4.1%), where the percentages are of those energies' mean size.", "method": "Plane-wave PAW DFT in our DFT code. rev-vdW-DF2 made the structures and vibrations, from starts that learned potentials proposed, and r²SCAN+rVV10, optB88-vdW and RPBE are single points on those structures. optB88-vdW is close kin to rev-vdW-DF2, so their agreement shows little, and RPBE has no dispersion, so it binds large fragments too weakly. A star marks what is adsorbed. Each fragment is alone in its cell on a clean face, where a film that grows is crowded and rough. Energies are electronic, with no zero-point energy unless they say so. The slab is Al56Ir56, with its lowest 56 atoms held, in a cell of 1.79 nm² by 25 Å, with a dipole correction. Its k-mesh is 2×2 shifted for structures and 2×2 shifted for energies, which are extrapolated from a Gaussian smearing of 0.2 eV. Each energy had a search for lower electronic states. rev-vdW-DF2's also tested for a magnet, and the other methods have spin only where it found one. Wavenumbers are with the slab held still, so by the reduced mass the stretch of a bond to one of its atoms is too low, by up to about half where that atom is much the lighter. Reactants and products are each at their lowest found, and apart, from runs that aren't among those timed here. For a metal complex that any cycle doses, a whole silane, H2, O2, O3 and N2O, that is only among the forms in which it lands from the gas. Atoms count as bonded within 1.22 times the sum of their covalent radii plus 0.1 Å, and hollows of different stacking aren't told apart.", "search": "The learned potential PET-MAD began 36 scans and 80 guesses with the bonds half made, and refined the lowest, which it also tried at 24 other places. Another learned potential climbed from 32 copies of the lowest tops. DFT tried 2 of the lowest paths, and a lower one may exist. Moves between sites and conformers are taken to be faster than the step. One calculator jumped between all these structures, which is the likely cause of any warning on its trajectory's energy.", "known_errors": ["Against 15 barriers of small molecules on Ru, Rh, Ir and NiAl, derived from measurements (three are those of functionals that match molecular beams, one of them RPBE), the mean absolute error was 0.41 eV (46% of the mean size) in rev-vdW-DF2, 0.50 (55%) in r²SCAN+rVV10, 0.35 (39%) in optB88-vdW and 0.16 (18%) in RPBE. On average rev-vdW-DF2 put the 7 from the gas 0.56 eV (77%) too low, the 5 splittings on the surface 0.29 eV (31%) too low and the 3 recombinations 0.28 eV (22%) too high. In rev-vdW-DF2, 29 differences between them of over 0.2 eV (0.87 on average) were 58% off, and 86% had the right sign. So rev-vdW-DF2 missed our pass mark (0.2 eV and 25%, with differences under 50% off and 85% right in sign). RPBE met it. Trends between faces are barely tested. No measured case had a halogen, a precursor or a large ligand, or was on Mo or a silicide.", "In all 26 whole reactions that were checked against tabulated enthalpies (of metal halides, carbonyls and RuO₄), all four methods put the way from the gaseous precursor to the film too far uphill, by a mean 1.6 to 1.9 eV a molecule (47% to 57% of the mean size). Their spread doesn't show this error, and how it's shared among the steps is unknown.", "A random 162 steps were searched again on PET-MAD alone, about three times as hard and from another seed. In rev-vdW-DF2 its top was over 0.1 eV lower (about 14% of a typical barrier) in 24, and that much higher in 11. Only 10 of the lower ones were converged saddles that lead to the products, and those were at most 0.5 eV lower.", "As a test of the program alone, VASP made r²SCAN+rVV10 single points on the same structures for 1099 steps of smaller fragments without spin. Its barriers differed from our DFT code's by a mean 0.004 eV (0.6% of their mean size), and by at most 0.03."], "outcome": "In DFT a rough band between a minimum of the reactants and one of the products showed no saddle above both, so the top is the highest minimum on it.", "top_above_the_reactants_eV": {"rev-vdW-DF2": 0.49, "r²SCAN+rVV10": 0.36, "optB88-vdW": 0.53, "RPBE": 0.68, "range": "0.32 eV, 62% of their mean size (0.17 eV without RPBE)"}, "reaction_energy_eV": {"rev-vdW-DF2": -0.37, "r²SCAN+rVV10": -0.45, "optB88-vdW": -0.34, "RPBE": -0.29, "range": "0.16 eV, 44% of their mean size (0.11 eV without RPBE)", "signs": "agree"}, "rates": {"about": "By transition-state theory, at kT/h over the highest in free energy of the top and the two sides, with no tunnelling, diffusion or count of equivalent paths. Where two fragments meet, a constant is per site, and is to be multiplied by both coverages. The adsorbate's atoms vibrate harmonically on a rigid slab, with imaginary modes and those under 50 cm⁻¹ raised to that, which understates the entropy of what is loosely bound.", "°C": [200, 300, 400], "forward": {"rev-vdW-DF2_zero_point_change_to_the_top_eV": 0.02, "rev-vdW-DF2_prefactor_over_the_top_at_300_°C_per_s": "4.0e+12", "log10_rate_constant_per_s": {"rev-vdW-DF2": [7.1, 8.1, 8.8], "r²SCAN+rVV10": [8.5, 9.3, 9.9], "optB88-vdW": [6.6, 7.7, 8.5], "RPBE": [5.1, 6.4, 7.4], "range": [3.4, 2.9, 2.5], "range_without_RPBE": [1.9, 1.6, 1.4]}}, "backward": {"rev-vdW-DF2_zero_point_change_to_the_top_eV": -0.02, "rev-vdW-DF2_prefactor_over_the_top_at_300_°C_per_s": "2.1e+13", "log10_rate_constant_per_s": {"rev-vdW-DF2": [4.2, 5.8, 7.0], "r²SCAN+rVV10": [4.8, 6.4, 7.5], "optB88-vdW": [4.1, 5.8, 7.0], "RPBE": [3.1, 4.9, 6.3], "range": [1.7, 1.5, 1.2], "range_without_RPBE": [0.7, 0.6, 0.5]}}}, "in_rev-vdW-DF2": {"apart": {"Al(C2H5)3*": "Al to 1 Al and 2 Ir; C to 1 Ir", "IrCl(CO)3*": "Ir to 1 Al and 2 Ir; C to 1 Al and 1 Ir; O to 1 Al; C to 1 Ir; Cl to 1 Al and 1 Ir", "Al(C2H5)3Cl*": "Al to 2 Al and 2 Ir; C to 1 Al and 1 Ir; H to 1 Al; C to 1 Ir; Cl to 1 Al", "Ir(CO)3*": "Ir to 2 Al and 2 Ir; C to 1 Ir (×2)"}, "along_the_path": {"before": {"eV_against_the_top_on_the_structures_mesh": 0.0, "parting_Ir23–Cl30_Å": 2.46, "forming_Al1–Cl30_Å": 4.08, "bonded": "Al to 1 Al and 2 Ir; C to 1 Ir (×4); Ir to 1 Al and 2 Ir"}, "top": {"eV_against_the_top_on_the_structures_mesh": 0.0, "parting_Ir23–Cl30_Å": 2.46, "forming_Al1–Cl30_Å": 4.08, "bonded": "Al to 1 Al and 2 Ir; C to 1 Ir (×4); Ir to 1 Al and 2 Ir"}, "after": {"eV_against_the_top_on_the_structures_mesh": -0.64, "parting_Ir23–Cl30_Å": 3.26, "forming_Al1–Cl30_Å": 2.26, "bonded": "Al to 2 Al and 2 Ir; C to 1 Ir (×4); Ir to 1 Al and 2 Ir"}}, "at_the_top": {"bonds_to_the_slab_Å": {"Al1–Ir(s)": [2.51, 2.52], "Al1–Al(s)": [2.69], "C2–Ir(s)": [2.27], "C16–Ir(s)": [2.27], "Ir23–Al(s)": [2.64], "Ir23–Ir(s)": [2.7, 2.7], "C26–Ir(s)": [2.04], "C28–Ir(s)": [2.04]}, "own_bonds_Å": {"Al1–C2": 2.28, "Al1–H3": 1.97, "C2–C5": 1.53, "Al1–C9": 1.98, "C9–C12": 1.53, "Al1–C16": 2.26, "Al1–H18": 1.96, "C16–C19": 1.53, "Ir23–C24": 1.85, "C24–O25": 1.16, "Ir23–C26": 2.09, "C26–O27": 1.18, "Ir23–C28": 2.08, "C28–O29": 1.18, "Ir23–Cl30": 2.46}, "bader_charge_e": -0.37, "bader_charges_e": {"Al1": 2.15, "C2": -0.34, "C5": 0.03, "C9": -0.67, "C12": 0.03, "C16": -0.35, "C19": 0.03, "Ir23": 0.11, "C24": 0.97, "O25": -1.09, "C26": 0.79, "O27": -1.09, "C28": 0.79, "O29": -1.09, "Cl30": -0.5}, "work_function_eV": {"clean": 5.18, "with_it": 5.28}, "d_band_centre_of_the_bonded_atoms_when_clean_eV": -1.7, "largest_move_of_a_slab_atom_Å": 0.26, "wavenumbers_cm-1": "44 47 51 59 67 68 70 79 82 83 96 109 116 132 135 136 153 176 205 207 218 226 231 235 249 272 278 294 301 315 371 383 407 416 418 422 433 439 473 499 520 570 599 632 644 911 916 920 953 955 960 997 1007 1012 1174 1178 1181 1214 1220 1230 1353 1355 1364 1386 1415 1417 1425 1428 1441 1442 1455 1461 1784 1810 2000 2616 2657 2895 2895 2902 2906 2932 2939 2940 2960 2962 2968 3008 3014 3026", "structure_Å": "Al1 0.00 0.00 1.95; C2 -2.27 -0.12 2.15; H3 -1.66 0.50 2.88; H4 -3.09 0.61 2.11; C5 -2.75 -1.36 2.91; H6 -3.06 -1.08 3.93; H7 -1.99 -2.15 2.99; H8 -3.62 -1.80 2.39; C9 0.64 -1.19 3.39; H10 0.16 -0.87 4.34; H11 0.17 -2.16 3.15; C12 2.14 -1.43 3.63; H13 2.63 -0.57 4.10; H14 2.68 -1.64 2.69; H15 2.30 -2.29 4.29; C16 0.83 2.09 2.15; H17 0.40 3.11 2.10; H18 0.04 1.72 2.88; C19 2.15 2.15 2.91; H20 1.99 2.53 3.94; H21 2.85 2.83 2.40; H22 2.65 1.17 2.97; Ir23 -3.05 4.30 2.03; C24 -3.88 5.52 3.16; O25 -4.40 6.30 3.83; C26 -1.16 5.18 1.93; O27 -0.38 5.62 2.70; C28 -4.52 2.83 1.93; O29 -5.20 2.23 2.69; Cl30 -2.10 2.94 3.85; Al(s) 0.96 -1.36 -0.17; Ir(s) 0.94 1.31 0.03; Ir(s) -1.57 -0.45 0.02; Al(s) -4.08 5.73 0.07; Ir(s) -1.42 4.82 -0.06; Ir(s) -4.09 2.94 -0.06"}}, "notes": ["Whatever has over nine atoms other than H is in a wider cell than the rest. Each energy is taken against its own cell's clean slab."], "doubts": ["Some of these results are doubtful; see the notes after them."], "notes_on_the_results": {"doubts": ["Al(C2H5)3* is 0.10 eV higher in rev-vdW-DF2 in the lowest pose found with no bond past the usual limit.", "Al(C2H5)3Cl* is 0.22 eV higher in rev-vdW-DF2 in the lowest pose found with no bond past the usual limit."]}, "run_times": ["a search for a fragment's poses with the learned potential PET-MAD (134 atoms): 2,147 s on 16 vCPUs (AMD EPYC).", "a search for a step's saddles with the learned potential PET-MAD (142 atoms): 3,265 s on 16 vCPUs (Intel Xeon).", "rev-vdW-DF2 search for a saddle and its ends in our DFT code, with the learned potential PET-MAD choosing the steps (142 atoms): 2,089 s on 16 vCPUs (AMD EPYC).", "rev-vdW-DF2 relaxation of a slab in our DFT code (112 atoms): 81 s on 16 vCPUs (AMD EPYC).", "rev-vdW-DF2 single point on a slab in our DFT code, with a search for lower electronic states, 3 runs (112 to 142 atoms): 57 to 543 s each on 16 vCPUs (AMD EPYC, Intel Xeon).", "r²SCAN+rVV10 single point on a slab in our DFT code, with a search for lower electronic states, 2 runs (112 to 142 atoms): 203 to 245 s each on 16 vCPUs (AMD EPYC).", "optB88-vdW single point on a slab in our DFT code, with a search for lower electronic states, 2 runs (112 to 142 atoms): 75 to 95 s each on 16 vCPUs (AMD EPYC, Intel Xeon).", "RPBE single point on a slab in our DFT code, with a search for lower electronic states, 2 runs (112 to 142 atoms): 50 to 178 s each on 16 vCPUs (AMD EPYC, Intel Xeon).", "searches for saddles and their ends with a learned potential, and not DFT (142 atoms): 56 s on one shared H100.", "rev-vdW-DF2 force constants of an adsorbate by finite differences in our DFT code, 5 runs (142 atoms): 1,151 to 1,906 s each on 16 vCPUs (AMD EPYC, Intel Xeon)."]}